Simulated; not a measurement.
{"formula": "SrUO2(SeO3)2", "space_group": "P-1", "property": "elastic stiffness", "method": {"name": "r²SCAN, from the stresses under strains of about 1% with the atoms relaxed, at 0 K", "program": "dft", "known_error": "In our tests of r²SCAN on semiconductors and insulators without moments, the bulk modulus was typically 6% from the measured one (167 crystals), and the shear modulus 4%, mostly too high (57)."}, "notes": ["The constants are the independent ones, in Voigt's notation, with x along a and y in the plane of a and b.", "The first three moduli are a polycrystal's, as Hill's means of Reuss's and Voigt's bounds, and they give the sound speeds and the Debye temperature. The hydrostatic bulk modulus is a single crystal's, in the limit of zero pressure. The minimum conductivity is Cahill's estimate of what vibrations alone would carry in the same solid fully disordered, at high temperature, and isn't the crystal's.", "An elastically stable crystal can still have unstable vibrations.", "The values leave out spin–orbit coupling.", "The remaining notes are on the crystal's structure and ground state.", "Where empty 5f levels set the gap, that in r²SCAN can be far narrower than a hybrid functional's, and we haven't tested it against measurement.", "With spin–orbit coupling a gap in r²SCAN is usually too narrow, so it needn't be nearer the real one than the gap without."], "caution": "Some of these results are doubtful; see the notes after them.", "values": {"bulk_modulus_GPa": 32.9, "shear_modulus_GPa": 18.9, "young_modulus_GPa": 47.5, "poisson_ratio": 0.26, "elastically_stable": true, "elastic_constants_GPa": {"C11": 41.2, "C12": 19.2, "C13": 32.2, "C22": 98.3, "C23": 19.5, "C33": 62.8, "C44": 18.9, "C55": 34.5, "C66": 19.1, "C14": 1.3, "C15": 11.9, "C16": -5.2, "C24": 6.5, "C25": 0.4, "C26": -17.7, "C34": 6.9, "C35": 17.7, "C36": 3.3, "C45": 3.2, "C46": 5.8, "C56": 3.7}, "density_g_per_cm3": 5.13, "hydrostatic_bulk_modulus_GPa": 27.6, "bulk_modulus_bounds_GPa": [27.6, 38.2], "shear_modulus_bounds_GPa": [14.4, 23.3], "universal_anisotropy_index": 3.4, "bulk_over_shear_modulus": 1.75, "young_moduli_along_x_y_z_GPa": [21.5, 67.4, 31.6], "linear_compressibilities_along_x_y_z_per_TPa": [22.0, 8.93, 5.24], "longitudinal_sound_speed_km_per_s": 3.36, "transverse_sound_speed_km_per_s": 1.92, "mean_sound_speed_km_per_s": 2.13, "debye_temperature_K": 249, "minimum_lattice_thermal_conductivity_W_per_m_K": 0.62}, "structure": {"cell": {"a": 5.713, "b": 6.804, "c": 11.316, "alpha": 104.49, "beta": 93.83, "gamma": 109.58}, "sites": [["Sr", "2i", 0.1671, 0.2511, 0.4385], ["U", "2i", 0.3326, 0.7382, 0.8361], ["Se", "2i", 0.1953, 0.1892, 0.8762], ["Se", "2i", 0.2282, 0.6945, 0.342], ["O", "2i", 0.0583, 0.5177, 0.6562], ["O", "2i", 0.0628, 0.6643, 0.909], ["O", "2i", 0.1818, 0.9814, 0.7514], ["O", "2i", 0.1784, 0.8961, 0.4434], ["O", "2i", 0.3814, 0.4143, 0.8426], ["O", "2i", 0.402, 0.1336, 0.9695], ["O", "2i", 0.4005, 0.1888, 0.2428], ["O", "2i", 0.422, 0.6246, 0.4257]], "relaxed_in": "r²SCAN", "starting_structure": "a measured one from the Crystallography Open Database"}, "ground_state": {"method": "r²SCAN", "program": "dft", "energy_above_hull_meV_per_atom": 0, "magnetic_order": "none"}, "notes_on_the_results": {"notes": ["The crystal is so anisotropic that its polycrystal's moduli are only a rough guide."]}, "run_times": {"this_property": ["r²SCAN relaxation in a fixed cell for the elastic constants, 13 runs (24 atoms, 60 k-points): from 24 s (4 steps) to 69 s (7 steps) on 16 vCPUs (AMD EPYC), summing to 9.7 min."]}}